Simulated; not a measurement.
{"formula": "TmIn", "space_group": "Pm-3m", "property": "Bader charges", "method": {"name": "r²SCAN, with Bader's analysis of the density", "program": "our DFT code", "known_error": "In our tests on ten compounds of lanthanides with 4f in the core, our DFT code's charge on the lanthanide was 0.03 to 0.08 e higher than VASP's, and no other element's differed by more."}, "notes": ["A Bader charge is not an oxidation state: in a salt it's usually smaller, and in an alloy it also counts how the atoms share the space.", "Our own script averages the atoms' charges, and gives any maximum of the density on a bond between two like atoms of a non-metal or metalloid to those atoms.", "Electrons between the atoms, as in an electride, count as an atom's unless the density has a maximum there.", "The remaining notes are on the crystal's structure and ground state.", "A real form can lie above another if it is made at high pressure or temperature. DFT can also misrank two forms, as r²SCAN puts rutile above anatase, and hcp Co above bcc.", "Tm is calculated as trivalent, with its 4f electrons held in the core, so their moment and levels are left out. Its PAW file is pslibrary's, regenerated with an added f projector that was set by agreement with VASP."], "values": {"mean_charges_e": {"Tm": 1.29, "In": -1.29}, "mean_basin_volumes_Å3": {"Tm": 18.7, "In": 31.7}}, "structure": {"cell": {"a": 3.694}, "sites": [["Tm", "1a", 0, 0, 0], ["In", "1b", 0.5, 0.5, 0.5]], "relaxed_in": "r²SCAN", "starting_structure": "a measured one from the Crystallography Open Database"}, "ground_state": {"method": "r²SCAN", "program": "our DFT code", "energy_above_hull_meV_per_atom": 17, "magnetic_order_without_4f_moments": "none"}, "notes_on_the_results": {"notes": ["The remaining notes are on the crystal's structure and ground state.", "The crystal lies 17 meV per atom above another structure of this formula, one built by analogy with a form of LuIn, in space group P4/mmm."]}, "run_times": {"this_property": ["Our DFT code, r²SCAN single point with Bader charges (2 atoms, 4,394 k-points): 6 s on 4 vCPUs (AMD EPYC)."]}}